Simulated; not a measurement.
{"formula": "ScAl3N4", "space_group": "Cm", "property": "core-level shift in X-ray photoemission", "of": {"line": "Sc 2p", "reference": "scandium, in space group 194"}, "method": {"name": "r²SCAN without spin–orbit coupling, with a core electron taken out of one atom in a supercell of 64 atoms, and the valence electrons relaxed (ΔSCF). Our own script subtracts the reference crystal's result", "program": "VASP 6.6.1, with our DFT code and pydefect 0.10.1 for a charged supercell's images", "known_error": "In our tests on 31 lines of mostly covalent crystals with a gap and no oxygen or halogen, it missed the measured shifts by 0.3 eV on average, usually too high, and by about 0.9 in diamond, AlN and ZnS, while in ionic oxides most shifts were about 1 eV too high."}, "notes": ["The hole leaves the supercell charged. The screening part includes a correction of +0.47 eV for its periodic images, with the electrons' permittivity of 4.7 to 4.9 that our DFT code gives in r²SCAN.", "Counted from the valence band's top, as the known error's measurements of such crystals are too, a shift tells as much of that top as of the atom's charge. Counted from the Fermi level, as most spectra are, the line would lie higher by up to that top's real distance from the conduction band. The top is r²SCAN's, whose error differs between kinds of state, so a small shift between two crystals with unlike tops may be the functional's.", "A positive shift is a higher binding energy than the reference's. The initial-state part is from the level's depth in the ground state, and the screening part is positive where the hole is screened less well than in the reference. Satellites, vibrations and surfaces are left out.", "The level's depth is from the crystal's own cell, and the screening part from two runs of the supercell with the same settings, with the hole and without. There the hole's atom is a species of its own, and the others may have softer PAW files.", "The reference was calculated at its measured structure.", "The remaining notes are on the crystal's structure and ground state.", "The gap in r²SCAN is typically 20 to 30% too narrow, by our tests."], "values": {"binding_energy_from_the_valence_band_top_eV": 397.2, "binding_energy_shift_eV": -1.1, "initial_state_part_eV": -3.37, "screening_part_eV": 2.27, "counted_from": "the valence band's top", "reference_counted_from": "the Fermi level"}, "structure": {"cell": {"a": 11.564, "b": 3.205, "c": 5.596, "beta": 118.94}, "sites": [["Sc", "2a", 0, 0, 0], ["Al", "2a", 0.2402, 0, 0.8994], ["Al", "2a", 0.4946, 0, 0.4882], ["Al", "2a", 0.7479, 0, 0.4151], ["N", "2a", 0.052, 0, 0.6956], ["N", "2a", 0.3007, 0, 0.2941], ["N", "2a", 0.5628, 0, 0.2479], ["N", "2a", 0.7946, 0, 0.7943]], "relaxed_in": "r²SCAN", "starting_structure": "an ordered model of a disordered alloy, made by putting other elements into a structure from the Materials Project or the Crystallography Open Database and relaxing it with the learned potential PET-OMat"}, "ground_state": {"method": "r²SCAN", "program": "our DFT code", "energy_above_hull_meV_per_atom": 157, "magnetic_order": "none"}, "run_times": {"this_property": ["Our DFT code, r²SCAN DFPT permittivity and Born charges with their ground state (8 atoms, 96 k-points, further k-points of its own for the field's response): 9 s on 16 vCPUs (AMD EPYC).", "pydefect, image-charge correction: 2 s on 4 vCPUs (Intel Xeon).", "Its runs, timed or not, include those on its reference."]}}